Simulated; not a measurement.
{"formula": "Cr3(PO4)2", "space_group": "P-1", "property": "orbital make-up of the electronic states", "method": {"name": "r²SCAN+U (U = 1 eV on Cr), with Löwdin's projections of the states", "program": "our DFT code", "known_error": "In our tests on eleven compounds of Cr to Ni, VASP's U, which acts on other orbitals than our DFT code's, gave the d states 1 to 9 points more of the valence edge, in one made the lowest empty state another band's, and moved the d states' centre up by up to 0.4 eV and the anion's p down by up to 0.6 in the five where those were compared, while another choice of orbitals often changes a share by 10 to 60% of itself."}, "notes": ["Our DFT code projects the states on free atoms' orbitals, made orthogonal by Löwdin's method, and our own script averages over energy, so counts and shares are approximate.", "A shell's centre is the mean energy of the middle 80% of its filled states, over all its element's atoms, and its marks are the means around their 10% and 90% points. Its count includes its share of the bonds, so a formally empty shell has one too.", "What a shell has below the lowest energy that is counted, as in the 2s bands of N, O and F, is left out, so its count can be short.", "Energies are from the valence-band top, and states are counted down to −12 eV. A shell may have gaps between its marks, so its centre is a mean and needn't be a level. Weight in a distant band can pull a mark far out, and the centre too.", "The U lowers the filled states of the shell that it acts on and raises the empty ones, so these figures depend on its size.", "The shares of the highest filled and the lowest empty state are means over any states that are degenerate with them. Those within 0.3 eV can differ, since a flatter band nearby can outweigh that state.", "The rest of the states lies in shells that aren't named, such as most elements' outer s, or in no orbital, as between the atoms. Most metals' empty p shells aren't projected on, so their neighbours' counts and shares take in part of that weight.", "The remaining notes are on the crystal's structure and ground state.", "In our tests on oxides, the gap in r²SCAN with a U missed measured ones by 0.5 eV on average, and was about as often too wide as too narrow.", "r²SCAN+U can choose the wrong magnetic order, or give one to a crystal that really has none."], "caution": "The crystal's structure or ground state is in some doubt; see the notes after the results.", "structure": {"cell": {"a": 4.929, "b": 5.5, "c": 6.355, "alpha": 74.17, "beta": 87.67, "gamma": 69.36}, "sites": [["Cr", "1a", 0, 0, 0], ["Cr", "2i", 0.273, 0.2164, 0.3205], ["P", "2i", 0.3615, 0.3393, 0.7826], ["O", "2i", 0.1626, 0.6214, 0.6638], ["O", "2i", 0.2336, 0.2309, 0.0019], ["O", "2i", 0.3332, 0.6674, 0.1704], ["O", "2i", 0.3714, 0.1385, 0.6459]], "relaxed_in": "r²SCAN+U (U = 1 eV on Cr)", "starting_structure": "a calculated one from the Open Quantum Materials Database"}, "values": {"filled_shells": {"Cr 3d": {"electrons_per_atom": 4.4, "centre_eV": -1.35, "lower_mark_eV": -5.6, "upper_mark_eV": -0.2}, "P 3p": {"electrons_per_atom": 1.1, "centre_eV": -7.32, "lower_mark_eV": -8.2, "upper_mark_eV": -4.3}, "O 2p": {"electrons_per_atom": 5.1, "centre_eV": -5.12, "lower_mark_eV": -8.4, "upper_mark_eV": -2.8}}, "shares_within_0.3_eV_of_the_valence_band_top_percent": {"Cr 3d": 80, "O 2p": 13, "the rest": 6}, "shares_within_0.3_eV_of_the_conduction_band_bottom_percent": {"Cr 3d": 75, "O 2p": 13, "P 3p": 2, "the rest": 10}, "shares_of_the_highest_filled_state_percent": {"Cr 3d": 77, "O 2p": 17, "the rest": 6}, "shares_of_the_lowest_empty_state_percent": {"Cr 3d": 75, "O 2p": 11, "P 3p": 1, "the rest": 13}}, "ground_state": {"method": "r²SCAN+U", "program": "our DFT code", "energy_above_hull_meV_per_atom": 40, "magnetic_order": "antiferromagnetic"}, "notes_on_the_results": {"notes": ["The remaining notes are on the crystal's structure and ground state.", "The electrons with a U may settle in several states, and this is the lowest that a search found in this cell."]}, "run_times": {"this_property": ["Our DFT code, r²SCAN+U single point with density of states (26 atoms, 90 k-points, 660-point k-mesh for the density of states, spin-polarised): 3.1 min on 16 vCPUs (AMD EPYC)."]}}